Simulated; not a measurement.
{"formula": "Hf3PdAu2Al3", "space_group": "P-62m", "property": "optical response and colour of a metal", "method": {"name": "r²SCAN", "program": "dft", "known_error": "In our tests on 21 metals, its reflectance near 633 nm missed the measured one by 4 percentage points in the median, but by 19 to 28 in copper, TiN and AuAl₂, and in an earlier test by 38 in VN."}, "notes": ["The spectrum is that of independent particles, without local fields or spin–orbit coupling. The free electrons' damping isn't calculated, but taken as 0.1 eV. The transitions between bands are smeared by 0.1 eV, and their lifetimes, which would smooth peaks and dips, are left out.", "A reflectance is a flat surface's at normal incidence, and the colour is that of its mirror reflection in daylight. They and ε are means over polarisations. The film is free-standing and has that mean ε, and the sunlight is AM1.5G. The sphere is far smaller than the wavelength, and a value for a range is a mean over photon energy. The dip is the lowest clear local minimum from 390 to 750 nm, and its place is only rough.", "r²SCAN puts the filled d bands of Au too high, so any transitions from them begin too low, in a true metal by some tenths of an eV.", "The lowest plasmon is taken as the first energy at which ε₁ rises through zero with an ε₂ under 2, or under 5 if that zero is sharp. The strongest peak of energy loss can lie far higher. Over 8 eV ε₁ often grazes zero, so the plasmon can be many eV wide, and another zero could have counted. Its energy hasn't been tested against measurement."], "structure": {"cell": {"a": 6.716, "c": 4.107}, "sites": [["Hf", "3f", 0.4178, 0, 0], ["Pd", "1a", 0, 0, 0], ["Au", "2d", "1/3", "2/3", 0.5], ["Al", "3g", 0.7575, 0, 0.5]], "relaxed_in": "r²SCAN", "starting_structure": "a calculated one from the Open Quantum Materials Database"}, "values": {"unscreened_plasma_energy_of_free_electrons_eV": 2.94, "least_unscreened_plasma_energy_over_polarisations_eV": 2.54, "polarisation_of_plasmon_and_onset": "along c", "lowest_plasmon_eV": 15.65, "interband_onset_eV": null, "reflectance_percent": {"450 nm": 53, "550 nm": 50, "633 nm": 52, "650 nm": 53}, "permittivity_at_633_nm": {"ε1": 2.8, "ε2": 21}, "dip_in_reflectance": {"wavelength_nm": 480, "reflectance_percent": 48}, "interband_ε2": {"0.5 eV": 20, "0.75 eV": 32, "1 eV": 32, "1.25 eV": 32, "1.5 eV": 32, "2 eV": 21, "3 eV": 16, "5 eV": 9.4}, "colour_CIELAB": {"L*": 76, "a*": 2, "b*": -2, "C*": 3}, "sunlight_absorbed_by_an_opaque_piece_percent": 46, "daylight_through_a_10_nm_film_percent": 23, "width_of_hyperbolic_range_eV": 0.0, "absorption_of_a_small_sphere_in_water_um2_per_um3": {"400 to 700 nm": 13, "700 to 1350 nm": 4.5}, "mean_interband_ε2_from_800_to_2500_nm": 31}, "ground_state": {"method": "r²SCAN", "program": "dft", "energy_above_hull_meV_per_atom": 0, "magnetic_order": "none"}, "notes_on_the_results": {"notes": ["The free electrons' plasma energy is 2.94 eV (2.5 across c and 3.6 along c). The plasmon is given for light polarised along c, where the crystal conducts best. That polarisation's ε₁ first rises through zero at 0.49 eV, but with an ε₂ of 36 that is too damped to count as a plasmon. The lowest zero that is sharp, or has little loss, is the plasmon at 15.65 eV.", "Up to 8 eV, the mean ε₂ of the transitions between bands has local peaks of 35 at 1.4 eV and 11 at 5.4 eV. For light polarised along c, the ε₂ of the transitions between bands is already over 1 at 0.3 eV, the lowest energy that is looked at, so no onset is given. A clear window, in which it stays under 1 just above the plasmon, is looked for only where the plasmon lies under 5 eV.", "At 633 nm, depending on the polarisation, it reflects 55% across c and 48% along c, a contrast of 7 points.", "The absorption of a small sphere of it in water has no strong, clear peak between 0.5 and 5 eV, but rises to 43 μm² per μm³ by 5 eV. The sphere's plasmon needs ε₁ near −3.5 and a small ε₂.", "From 3.20 eV to 4.14 eV, ε₁ is negative for one polarisation and positive for another, and that is the widest of several such stretches. But to count as hyperbolic it has to be larger in size than ε₂ in both, and no such range is 0.05 eV wide. Within that stretch it comes nearest at 3.88 eV, where ε is −2.3 + 9.4i across c and 2.5 + 9.5i along c."]}, "run_times": {"this_property": ["r²SCAN single point with independent-particle optics (9 atoms, 539 k-points, 140 bands, k·p interpolation between the k-points): 90 s on 4 vCPUs (AMD EPYC)."]}}